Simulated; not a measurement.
{"formula": "Ta5W", "space_group": "Cmmm", "property": "plasma frequency and Fermi velocity", "method": {"name": "r²SCAN", "program": "The DFT code and BoltzTraP2 26.3.1", "known_error": "In our tests on 28 metals, its plasma frequencies missed the measured ones by 13% in the median and were mostly too high, most of all in the magnets Fe and FeSn, at 1.7 and 2.6 times the measured."}, "notes": ["BoltzTraP2 interpolated the bands from 318 irreducible k-points. The sums over the Fermi surface are at 300 K, without spin–orbit coupling. The plasma frequency is Drude's, unscreened. All electrons are taken to have one mean free path λ, which isn't calculated. Correlations that make electrons heavier are left out."], "structure": {"cell": {"a": 4.637, "b": 13.969, "c": 3.267}, "sites": [["Ta", "2a", 0, 0, 0], ["Ta", "4i", 0, 0.3386, 0], ["Ta", "4j", 0, 0.1694, 0.5], ["W", "2c", 0.5, 0, 0.5]], "relaxed_in": "r²SCAN", "starting_structure": "a calculated one from the Alexandria database"}, "values": {"plasma_frequency_eV": 6.91, "rms_fermi_velocity_1e5_m_per_s": 5.5, "resistivity_times_mean_free_path_1e-16_ohm_m2": 6.06, "lowest_plasma_frequency_eV": 5.9, "highest_plasma_frequency_eV": 8.07, "resistivity_times_mean_free_path_along_best_axis_1e-16_ohm_m2": 4.38, "resistivity_times_mean_free_path_along_worst_axis_1e-16_ohm_m2": 8.36}, "ground_state": {"method": "r²SCAN", "program": "dft", "energy_above_hull_meV_per_atom": 14, "magnetic_order": "none"}, "notes_on_the_results": {"notes": ["The plasma frequency is 8.07 eV along c, 6.59 along b and 5.90 along a, with a root mean square of 6.91. On their own k-mesh, these sums have 1.06 states per eV and atom at the Fermi level.", "The resistivity times λ is 4.38 × 10⁻¹⁶ Ω m² along c, 6.82 along b and 8.36 along a, with a harmonic mean of 6.06."]}, "run_times": {"this_property": ["r²SCAN single point with band energies (6 atoms, 384 k-points, bands at 132 k-points): 12 s on 4 vCPUs (AMD EPYC).", "r²SCAN single point with band energies, 2 runs (6 atoms, 384 k-points): 7 s (bands at 318 k-points) and 8 s (bands at 320 k-points) on 16 vCPUs (AMD EPYC).", "BoltzTraP2, band interpolation and Boltzmann transport, 2 runs (6 atoms, 8 bands): 14 s (132 irreducible k-points) and 14 s (318 irreducible k-points) on 4 vCPUs (AMD EPYC).", "Together these used 6.7 vCPU-minutes."]}}